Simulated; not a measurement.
{"formula": "Nb2Ni9Au", "space_group": "P4/mmm", "property": "optical response and colour of a metal", "method": {"name": "r²SCAN", "program": "dft", "known_error": "In our tests on 21 metals, its reflectance near 633 nm missed the measured one by 4 percentage points in the median, but by 19 to 28 in copper, TiN and AuAl₂, and in an earlier test by 38 in VN."}, "notes": ["The spectrum is that of independent particles, without local fields or spin–orbit coupling. The free electrons' damping isn't calculated, but taken as 0.1 eV. The transitions between bands are smeared by 0.1 eV, and their lifetimes, which would smooth peaks and dips, are left out.", "A reflectance is a flat surface's at normal incidence, and the colour is that of its mirror reflection in daylight. They and ε are means over polarisations. The film is free-standing and has that mean ε, and the sunlight is AM1.5G. The sphere is far smaller than the wavelength, and a value for a range is a mean over photon energy. The dip is the lowest clear local minimum from 390 to 750 nm, and its place is only rough.", "The lowest plasmon is taken as the first energy at which ε₁ rises through zero with an ε₂ under 2, or under 5 if that zero is sharp. The strongest peak of energy loss can lie far higher. Over 8 eV ε₁ often grazes zero, so the plasmon can be many eV wide, and another zero could have counted. Its energy hasn't been tested against measurement."], "values": {"unscreened_plasma_energy_of_free_electrons_eV": 2.74, "least_unscreened_plasma_energy_over_polarisations_eV": 1.73, "polarisation_of_plasmon_and_onset": "across c", "lowest_plasmon_eV": 14.74, "interband_onset_eV": null, "reflectance_percent": {"450 nm": 65, "550 nm": 62, "633 nm": 65, "650 nm": 65}, "permittivity_at_633_nm": {"ε1": -4.3, "ε2": 37}, "dip_in_reflectance": {"wavelength_nm": 560, "reflectance_percent": 62}, "interband_ε2": {"0.5 eV": 27, "0.75 eV": 59, "1 eV": 66, "1.25 eV": 59, "1.5 eV": 59, "2 eV": 36, "3 eV": 20, "5 eV": 7.2}, "plasmonic_quality_−ε1/ε2_at_633_nm": 0.12, "colour_CIELAB": {"L*": 84, "a*": 1, "b*": -1, "C*": 2}, "sunlight_absorbed_by_an_opaque_piece_percent": 34, "daylight_through_a_10_nm_film_percent": 12, "width_of_hyperbolic_range_eV": 0.0, "absorption_of_a_small_sphere_in_water_um2_per_um3": {"400 to 700 nm": 9.0, "700 to 1350 nm": 2.5}, "mean_interband_ε2_from_800_to_2500_nm": 56}, "structure": {"cell": {"a": 3.644, "c": 10.938}, "sites": [["Nb", "2g", 0, 0, 0.3289], ["Ni", "1c", 0.5, 0.5, 0], ["Ni", "2e", 0, 0.5, 0.5], ["Ni", "2h", 0.5, 0.5, 0.3376], ["Ni", "4i", 0, 0.5, 0.1736], ["Au", "1a", 0, 0, 0]], "relaxed_in": "r²SCAN", "starting_structure": "a guess, made by putting other elements into a known structure and scaling its cell"}, "ground_state": {"method": "r²SCAN", "program": "dft", "energy_above_hull_meV_per_atom": 53, "magnetic_order": "none"}, "notes_on_the_results": {"notes": ["The free electrons' plasma energy is 2.74 eV (3.1 across c and 1.7 along c). The plasmon is given for light polarised across c, where the crystal conducts best. That polarisation's ε₁ first rises through zero at 0.39 eV, but with an ε₂ of 44 that is too damped to count as a plasmon. The lowest zero that is sharp, or has little loss, is the plasmon at 14.74 eV.", "Up to 8 eV, the mean ε₂ of the transitions between bands has a local peak of 66 at 1.0 eV. For light polarised across c, the ε₂ of the transitions between bands is already over 1 at 0.3 eV, the lowest energy that is looked at, so no onset is given. A clear window, in which it stays under 1 just above the plasmon, is looked for only where the plasmon lies under 5 eV.", "At 633 nm, by axis, ε is 1.1 + 36i across c and −15 + 39i along c. Depending on the polarisation, it reflects 62% across c and 71% along c, a contrast of 9 points.", "The absorption of a small sphere of it in water has no strong, clear peak between 0.5 and 5 eV, but rises to 68 μm² per μm³ by 5 eV. The sphere's plasmon needs ε₁ near −3.5 and a small ε₂.", "From 1.71 eV to 2.00 eV, ε₁ is negative for one polarisation and positive for another, and that is the widest of several such stretches. But to count as hyperbolic it has to be larger in size than ε₂ in both, and no such range is 0.05 eV wide. Within that stretch it comes nearest at 1.92 eV, where ε is 1.4 + 35i across c and −15 + 43i along c."]}, "run_times": {"this_property": ["r²SCAN single point with independent-particle optics (12 atoms, 392 k-points, 206 bands, k·p interpolation between the k-points): 4.5 min on 4 vCPUs (AMD EPYC)."]}}